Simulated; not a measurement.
{"formula": "RbMnF4", "space_group": "P2_1/c", "property": "relaxed structure and formation energy", "method": {"name": "r²SCAN+U (U = 1.7 eV on Mn)", "program": "dft", "known_error": "On oxides and halides with a U in our tests, it missed measured formation enthalpies by 0.03 eV per atom and volumes by 1% on average. Its competing phases and elements may have used any of our builds. Put on one zero, their energies agreed within 0.13 meV per atom in nine of ten, but about one magnetic run in fifty ended in another state."}, "notes": ["A learned potential took the relaxation's first steps, and DFT finished it. No distortion of lower symmetry was looked for, except any that an order of spins or orbitals brings, so the crystal may be unstable against one.", "The hull is built from a list of measured and predicted phases of these elements, in the same method. Most of those were relaxed by a learned potential and then loosely by DFT, which in a few left the potential's cell as it was.", "The energies of the metals with a U, and of O₂, F₂ and Cl₂, each have a shift that is fitted to measured formation enthalpies.", "In our tests on fluorides of Cr and Co, the method favoured the metal's higher valence by about 0.2 eV per metal atom, which bears on the energy above the hull.", "A label such as Mn1 counts that element's sites, in the structure's order.", "The formation energy is relative to bcc Rb, Mn's fitted energy and F₂'s fitted energy.", "In our tests on five chlorides and bromides, the gap in r²SCAN with a U was up to 1.5 eV too narrow. We have tested no fluoride, whose gap may be several eV too narrow.", "r²SCAN+U can choose the wrong magnetic order, or give one to a crystal that really has none."], "caution": "Some of these results are doubtful; see the notes after them.", "values": {"formation_energy_eV_per_atom": -2.968, "energy_above_hull_meV_per_atom": 0, "band_gap_eV": 2.06, "gap_is_direct": false, "least_direct_gap_eV": 2.12, "density_g_per_cm3": 3.9, "volume_Å3_per_atom": 15.34, "magnetic_order": "ferromagnetic", "kind_of_order_is_decided_in_this_method": false, "net_moment_μB_per_formula_unit": 4.0, "dimensions_of_bonding": 3, "is_polar": false, "nearest_neighbours_Å": {"Mn–F": 1.82, "Rb–F": 2.78}, "neighbours": {"Rb": "10 F at 2.78 to 3.42 Å [2 more F at 3.70 to 3.77 Å]", "Mn1 and Mn2": "6 F (4 at 1.82 to 1.89 and 2 at 2.16 to 2.19 Å) [MnF₆ octahedron, uneven bonds]", "F1": "2 Mn at 1.89 and 2.16 Å (152° apart) and 2 Rb at 3.03 and 3.42 Å", "F2": "2 Mn at 1.89 and 2.19 Å (146° apart) and 2 Rb at 2.98 and 3.11 Å", "F3 and F4": "1 Mn at 1.82 Å and 3 Rb at 2.78 to 3.00 Å"}, "shortest_distances_of_other_pairs_Å": {"Rb–Mn": 3.82, "Mn–Mn": 3.9, "Rb–Rb": 3.91}, "lowest_mixture_of_other_formulas": [{"formula": "Rb2MnF6", "space_group": "Fm-3m", "share_of_atoms": 0.375, "formation_energy_eV_per_atom": -2.939, "structure_is_from": "the Materials Project"}, {"formula": "RbMn3F9", "space_group": "P6/m", "share_of_atoms": 0.361, "formation_energy_eV_per_atom": -2.903, "structure_is_by_analogy": true}, {"formula": "Rb4Mn3F12", "space_group": "I4_1/amd", "share_of_atoms": 0.264, "formation_energy_eV_per_atom": -3.014, "structure_is_by_analogy": true}], "energy_above_that_mixture_meV_per_atom": -23}, "measured": ["Measured at 293 K: a = 6.050 Å, b = 7.777 Å, c = 7.822 Å and β = 90.83° (Zeitschrift für Naturforschung 47b, 783, 1992; COD 7228638). The relaxed volume is 0.1% larger. In the measured cell, the relaxed fractional coordinates put every atom within 0.07 Å of its measured place.", "The measured magnetic order is antiferromagnetic, down to 1.5 K, by neutron diffraction, on a powder (quoted by Moron et al., Physical Review B, 1995).", "The measured Néel temperature is 3.7 K (quoted by Moron et al., Physical Review B, 1995).", "A real order can be non-collinear, or repeat over a longer distance than any of the few arrangements that are calculated.", "Measured: volume 15.33 Å³/atom (293 K, diffraction)."], "structure": {"cell": {"a": 6.018, "b": 7.799, "c": 7.845, "beta": 90.85}, "sites": [["Rb", "4e", 0.4819, 0.2051, 0.247], ["Mn", "2a", 0, 0, 0], ["Mn", "2c", 0, 0, 0.5], ["F", "4e", 0.08, 0.515, 0.2329], ["F", "4e", 0.0997, 0.2305, 0.0014], ["F", "4e", 0.2857, 0.5533, 0.9473], ["F", "4e", 0.2848, 0.5668, 0.5461]], "relaxed_in": "r²SCAN+U (U = 1.7 eV on Mn)", "before_relaxation": {"source": "a measured one from the Crystallography Open Database", "space_group": "P2_1/c", "cell": {"a": 6.05, "b": 7.777, "c": 7.822, "beta": 90.83}, "sites": [["Rb", "4e", 0.4806, 0.2106, 0.2466], ["Mn", "2a", 0, 0, 0], ["Mn", "2c", 0, 0, 0.5], ["F", "4e", 0.0774, 0.5149, 0.2306], ["F", "4e", 0.091, 0.2343, 0.003], ["F", "4e", 0.2829, 0.5494, 0.9474], ["F", "4e", 0.2825, 0.5619, 0.5426]]}}, "notes_on_the_results": {"notes": ["Through its 6 F, each Mn shares corners with 4 Mn (Mn–F–Mn 146 to 152°). That count leaves out Rb.", "Another structure of this formula, one built by analogy with a form of CsMnF₄, in space group P4/n, lies 4 meV per atom above the crystal, which counts as a tie, and has nearly the same volume.", "The relaxed crystal is itself among the listed phases, one from the Materials Project, and the Materials Project or the COD lists a sample in its space group.", "The magnetic order is undecided, since the lowest states are too close to rank with confidence.", "Occupations of the d shells' natural orbitals, out of 1 for each spin, with U = 1.7 eV on Mn: Mn1, majority 1.00, 0.99 × 2, 0.97, 0.38 and minority 0.22, 0.11, 0.09, 0.07, 0.05; Mn2, majority 1.00, 0.99 × 2, 0.97, 0.38 and minority 0.22, 0.10, 0.09, 0.07, 0.05.", "The electrons with a U may settle in several states, and this is the lowest that a search found in this cell.", "The band gap is indirect, from the zone-boundary point k = (0.5, 0, 0) to a point near k = (0, 0.33, 0). Both edges of the gap belong to the majority spin. The least direct gap within one spin lies at Γ. Here k is in the reciprocal axes of the conventional cell."]}, "run_times": {"relaxation_and_ground_state": ["The learned potential PET-OMat, first guess at the structure, which DFT may not use (24 atoms): 10 s on 4 vCPUs (AMD EPYC).", "r²SCAN+U single point, 6 runs (24 atoms, spin-polarised): from 11 s (16 k-points, light settings) to 25 s (24 k-points, light settings) on 4 vCPUs, summing to 2.1 min.", "r²SCAN+U single point, 24 runs (spin-polarised): from 8 s (24 atoms, 36 k-points, light settings) to 61 s (48 atoms, 64 k-points) on 16 vCPUs (AMD EPYC), summing to 7.4 min.", "r²SCAN+U single point (24 atoms, 112 k-points, spin-polarised): 3 s on one H100 GPU.", "r²SCAN+U search for the lowest filling of the orbitals, 2 runs (24 atoms, 8 k-points, spin-polarised, light settings): 21 to 27 s each on 4 vCPUs (Intel Xeon).", "r²SCAN+U relaxation (24 atoms, 24 k-points, spin-polarised, 7 steps): 20 s on 16 vCPUs (AMD EPYC).", "r²SCAN+U single point with band energies, 2 runs (24 atoms, 128 k-points, spin-polarised): 2.8 min (bands at 18 k-points) and 2.9 min (bands at 76 k-points) on 4 vCPUs.", "Together these used 2.6 vCPU-hours and 3 s of an H100."]}}